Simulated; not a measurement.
{"material": "amorphous Nb₀.₈Si₀.₂O₂.₄ on Si", "family": "amorphous insulators on silicon, germanium and other cubic channels", "design": {"channel": "Si", "host": "Nb", "guest": "Si", "share": 0.2, "nitrogen": 0}, "what": "one periodic stack of amorphous Nb₀.₈Si₀.₂O₂.₄ and Si(001), with two interfaces", "formula": "Nb28O100Si95", "method": "A stack is periodic, with two abrupt interfaces on Si(001), and has no native oxide, interlayer, hydrogen or fixed charge. The insulator has just enough extra anions to take the electrons of the faces' cut bonds. The insulator was melted and quenched between the faces by the learned potential PET-MAD, with every mass set to 25 u, under restraints that keep the channel whole, its back bonds free of anions, the anions apart and the film unpolarised. Then r²SCAN relaxed it for up to about eight steps at one k-point, with the channel's inner planes held, and lined up the two sides by the potentials at their atoms. The insulator's edges are medians over 6 cells of the glass alone, which PET-MAD quenched and r²SCAN relaxed. They are from PBE0 with 1/ε∞ of exact exchange, in one snapshot of PET-MAD's zero-point and 300 K vibrations. The channel's edges are HSE06's at r²SCAN's lattice, with the valence edge raised as spin–orbit coupling raises r²SCAN's. The code is our DFT code, but for the channel's lattice and spin–orbit shift and the glass's ε∞, which are VASP's.", "check_against_measurements": {"summary": "This method failed its check, against internal photoemission from one group on 12 channels and photoemission from seven groups on silicon. Between channels, a change in the insulator's conduction edge over the channel's valence edge was 0.68 eV off (root mean square), where 0.5 was allowed and predicting no change gives 0.70. A change of insulator was 0.69 eV off for electrons, against 0.64, and 0.87 for holes, against 0.92. Without silica, both were about twice as far off as predicting no change. Against internal photoemission, the conduction edges of insulators other than silica lay 0.5 eV too low on silicon, on average, and 0.5 eV too high on germanium. Barriers for holes were 0.7 eV too high on average, and Al₂O₃'s and HfO₂'s on silicon 0.9 to 2.3 eV too high. Nine of the alloy channels weren't compared, SiGe among them. The channel's gap, which the barrier for electrons subtracts, is unchecked, as are the density, the permittivity and the bonds.", "properties": {}}, "caveats": ["The potential feels no long-range field, and it sets where the ions near the interface end up, and so the interface's dipole. Melting eight pairs again in r²SCAN moved their mean barriers by up to 0.7 eV, and the standard errors leave that out.", "A stack has a gap if r²SCAN gives it over 0.3 eV at its one k-point. The others are averaged in, and the mean is unsound if they are the majority.", "By our own rule, a cell is partly crystallised if its cations' strongest Bragg peak is over half a perfect crystal's. Glassy ones have 0.15 to 0.4 of it, and some lie between.", "The hybrid's gaps of these glasses can miss those of real films by about 2 eV either way. Silica's is 9.9 eV against a measured 8.9 (Afanas'ev and Stesmans, 2000)."], "this_stack": {"electron_barrier_ev": 0.273, "hole_barrier_ev": 4.304, "r2scan_gap_at_one_k_point_ev": 0.425}, "mean_of_all_stacks": {"electron_barrier_ev": null, "hole_barrier_ev": null, "percent_with_a_gap": 10.0}, "partly_crystallised": false, "strongest_bragg_peak_of_the_cations": 0.222, "mean_atom_of_the_channel_faces": {"bonds_to_insulator_anions": 2.0, "bonds_to_insulator_cations": 0.0, "bonds_along_the_face": 0.0, "share_with_under_four_bonds": 0.0}, "largest_force_left_ev_angstrom": 0.143, "quench_ps": 13.8, "structure_from_learned_potential": {"lattice_angstrom": [[10.88, 0.0, 0.0], [0.0, 10.88, 0.0], [0.0, 0.0, 36.171]], "sites_fractional": [["Si", 0.9715, 0.9831, 0.3719], ["Si", 0.2684, 0.2753, 0.3727], ["Si", 0.0195, 0.5156, 0.3775], ["Si", 0.2163, 0.7329, 0.3771], ["Si", 0.5119, 0.0339, 0.3753], ["Si", 0.7258, 0.2326, 0.3775], ["Si", 0.4707, 0.4823, 0.3746], ["Si", 0.7733, 0.7742, 0.372], ["Si", 0.1234, 0.3804, 0.3374], ["Si", 0.3741, 0.1321, 0.336], ["Si", 0.1195, 0.8748, 0.3377], ["Si", 0.3659, 0.6298, 0.3394], ["Si", 0.623, 0.3784, 0.3399], ["Si", 0.866, 0.1293, 0.3375], ["Si", 0.6195, 0.881, 0.3397], ["Si", 0.8789, 0.6241, 0.3385], ["Si", 0.9987, 0.2508, 0.3013], ["Si", 0.2493, 0.9995, 0.3012], ["Si", 0.9997, 0.7485, 0.2998], ["Si", 0.2497, 0.5023, 0.3001], ["Si", 0.503, 0.2539, 0.3], ["Si", 0.7457, 0.0002, 0.3003], ["Si", 0.498, 0.751, 0.3022], ["Si", 0.7503, 0.5004, 0.3019], ["Si", 0.125, 0.125, 0.2632], ["Si", 0.375, 0.375, 0.2632], ["Si", 0.125, 0.625, 0.2632], ["Si", 0.375, 0.875, 0.2632], ["Si", 0.625, 0.125, 0.2632], ["Si", 0.875, 0.375, 0.2632], ["Si", 0.625, 0.625, 0.2632], ["Si", 0.875, 0.875, 0.2632], ["Si", 0.0, 0.0, 0.2256], ["Si", 0.25, 0.25, 0.2256], ["Si", 0.0, 0.5, 0.2256], ["Si", 0.25, 0.75, 0.2256], ["Si", 0.5, 0.0, 0.2256], ["Si", 0.75, 0.25, 0.2256], ["Si", 0.5, 0.5, 0.2256], ["Si", 0.75, 0.75, 0.2256], ["Si", 0.125, 0.375, 0.188], ["Si", 0.375, 0.125, 0.188], ["Si", 0.125, 0.875, 0.188], ["Si", 0.375, 0.625, 0.188], ["Si", 0.625, 0.375, 0.188], ["Si", 0.875, 0.125, 0.188], ["Si", 0.625, 0.875, 0.188], ["Si", 0.875, 0.625, 0.188], ["Si", 0.0, 0.25, 0.1504], ["Si", 0.25, 0.0, 0.1504], ["Si", 0.0, 0.75, 0.1504], ["Si", 0.25, 0.5, 0.1504], ["Si", 0.5, 0.25, 0.1504], ["Si", 0.75, 0.0, 0.1504], ["Si", 0.5, 0.75, 0.1504], ["Si", 0.75, 0.5, 0.1504], ["Si", 0.125, 0.125, 0.1128], ["Si", 0.375, 0.375, 0.1128], ["Si", 0.125, 0.625, 0.1128], ["Si", 0.375, 0.875, 0.1128], ["Si", 0.625, 0.125, 0.1128], ["Si", 0.875, 0.375, 0.1128], ["Si", 0.625, 0.625, 0.1128], ["Si", 0.875, 0.875, 0.1128], ["Si", 0.9998, 0.0018, 0.0731], ["Si", 0.2525, 0.249, 0.0731], ["Si", 0.0072, 0.4947, 0.0767], ["Si", 0.2528, 0.7486, 0.0753], ["Si", 0.4966, 0.0038, 0.0757], ["Si", 0.7537, 0.2476, 0.0726], ["Si", 0.5037, 0.4976, 0.0729], ["Si", 0.7503, 0.7497, 0.0756], ["Si", 0.1346, 0.3824, 0.0357], ["Si", 0.3759, 0.123, 0.0342], ["Si", 0.1251, 0.8704, 0.0376], ["Si", 0.385, 0.6333, 0.0364], ["Si", 0.6301, 0.3734, 0.0334], ["Si", 0.8823, 0.1259, 0.0317], ["Si", 0.6277, 0.8838, 0.0403], ["Si", 0.8793, 0.6173, 0.042], ["Si", 0.9941, 0.2814, 0.9964], ["Si", 0.2713, 0.9667, 0.9993], ["Si", 0.0112, 0.7244, 0.0027], ["Si", 0.2357, 0.5388, 0.999], ["Si", 0.5253, 0.224, 0.9961], ["Si", 0.728, 0.0135, 0.9972], ["Si", 0.4964, 0.7797, 0.9997], ["Si", 0.7853, 0.4833, 0.9995], ["O", 0.3845, 0.8739, 0.9873], ["O", 0.1966, 0.592, 0.8705], ["O", 0.7487, 0.6962, 0.5559], ["O", 0.1436, 0.7372, 0.789], ["O", 0.2441, 0.7044, 0.5536], ["O", 0.263, 0.8094, 0.4131], ["O", 0.2398, 0.9211, 0.7586], ["Nb", 0.8148, 0.6097, 0.513], ["Nb", 0.3226, 0.5639, 0.908], ["O", 0.4612, 0.4596, 0.5979], ["Nb", 0.4524, 0.7031, 0.7001], ["O", 0.7713, 0.7335, 0.9039], ["Nb", 0.3423, 0.9174, 0.4491], ["O", 0.4103, 0.2629, 0.8492], ["O", 0.4432, 0.047, 0.5791], ["O", 0.7318, 0.6917, 0.4777], ["Nb", 0.7028, 0.3081, 0.5389], ["O", 0.796, 0.3398, 0.5823], ["O", 0.752, 0.5705, 0.9653], ["O", 0.499, 0.8302, 0.6754], ["Si", 0.5435, 0.5286, 0.6293], ["Nb", 0.1477, 0.7873, 0.7417], ["Nb", 0.0814, 0.6741, 0.5629], ["Si", 0.6282, 0.7415, 0.5773], ["O", 0.2848, 0.7231, 0.7144], ["O", 0.2987, 0.2323, 0.5354], ["O", 0.8508, 0.6378, 0.7702], ["O", 0.3714, 0.3757, 0.3862], ["O", 0.0056, 0.895, 0.7292], ["O", 0.4369, 0.6755, 0.8862], ["O", 0.5006, 0.6053, 0.4861], ["O", 0.3644, 0.2297, 0.7703], ["O", 0.0611, 0.9839, 0.8105], ["O", 0.119, 0.6237, 0.3893], ["Nb", 0.2854, 0.2255, 0.8193], ["O", 0.2034, 0.0296, 0.4541], ["Nb", 0.2428, 0.8992, 0.9143], ["O", 0.932, 0.7605, 0.967], ["Nb", 0.859, 0.8879, 0.7028], ["O", 0.0293, 0.2246, 0.4579], ["O", 0.7977, 0.2532, 0.6657], ["O", 0.8734, 0.8779, 0.3856], ["O", 0.5492, 0.682, 0.7424], ["Nb", 0.1147, 0.4535, 0.8522], ["O", 0.621, 0.1296, 0.3876], ["Nb", 0.5294, 0.1782, 0.7596], ["Nb", 0.6965, 0.7068, 0.7732], ["O", 0.7638, 0.3851, 0.844], ["Nb", 0.0015, 0.6572, 0.6557], ["O", 0.535, 0.022, 0.7619], ["O", 0.5226, 0.5452, 0.4123], ["O", 0.8837, 0.3776, 0.9854], ["O", 0.4678, 0.2703, 0.9571], ["Nb", 0.8238, 0.4837, 0.8023], ["O", 0.6297, 0.1216, 0.9854], ["Nb", 0.2269, 0.901, 0.8128], ["O", 0.0543, 0.6754, 0.7024], ["O", 0.8539, 0.9226, 0.8572], ["O", 0.8967, 0.808, 0.6589], ["O", 0.0642, 0.5046, 0.5702], ["O", 0.2357, 0.3622, 0.5958], ["O", 0.4032, 0.9137, 0.8963], ["O", 0.2954, 0.5166, 0.9584], ["O", 0.6624, 0.0513, 0.8406], ["Si", 0.7111, 0.913, 0.8421], ["O", 0.5923, 0.6559, 0.6112], ["Nb", 0.1309, 0.228, 0.9092], ["O", 0.2617, 0.3854, 0.895], ["O", 0.0232, 0.0538, 0.4082], ["O", 0.8963, 0.4844, 0.4814], ["Si", 0.4592, 0.8084, 0.8676], ["O", 0.7182, 0.8503, 0.8011], ["Nb", 0.8971, 0.3385, 0.4535], ["O", 0.3079, 0.048, 0.8172], ["O", 0.1302, 0.5437, 0.6377], ["O", 0.7089, 0.477, 0.5268], ["Si", 0.1124, 0.4319, 0.6085], ["Nb", 0.6032, 0.0425, 0.5961], ["O", 0.4693, 0.4592, 0.9059], ["O", 0.335, 0.4989, 0.5288], ["O", 0.6895, 0.129, 0.5623], ["O", 0.5088, 0.7529, 0.5493], ["O", 0.7481, 0.7915, 0.7237], ["O", 0.9729, 0.691, 0.5229], ["Nb", 0.3881, 0.675, 0.5199], ["Si", 0.117, 0.1303, 0.4338], ["O", 0.2447, 0.7391, 0.9253], ["O", 0.6224, 0.2458, 0.799], ["O", 0.756, 0.9286, 0.962], ["O", 0.6023, 0.8342, 0.8616], ["O", 0.1399, 0.1865, 0.8497], ["O", 0.3707, 0.8151, 0.8309], ["Nb", 0.37, 0.374, 0.5604], ["O", 0.9844, 0.5146, 0.8259], ["O", 0.837, 0.3773, 0.7677], ["O", 0.3187, 0.7781, 0.4861], ["O", 0.0365, 0.0824, 0.9042], ["O", 0.1195, 0.6287, 0.9904], ["O", 0.7823, 0.2817, 0.4171], ["O", 0.0316, 0.3614, 0.889], ["O", 0.2055, 0.9888, 0.959], ["O", 0.5026, 0.8093, 0.4397], ["Nb", 0.986, 0.0398, 0.8538], ["O", 0.0745, 0.2505, 0.9592], ["O", 0.6617, 0.4421, 0.6368], ["O", 0.2034, 0.978, 0.5432], ["O", 0.0001, 0.3475, 0.6222], ["O", 0.5761, 0.7433, 0.9639], ["O", 0.8722, 0.1642, 0.8453], ["O", 0.4701, 0.5634, 0.6664], ["O", 0.6035, 0.211, 0.7107], ["Nb", 0.4355, 0.2922, 0.9054], ["O", 0.2059, 0.2175, 0.4096], ["Si", 0.6961, 0.1543, 0.6811], ["Nb", 0.3344, 0.0616, 0.5358], ["Nb", 0.8259, 0.3799, 0.6329], ["O", 0.1571, 0.9071, 0.8689], ["O", 0.53, 0.3077, 0.5416], ["O", 0.4263, 0.0068, 0.4116], ["Nb", 0.5882, 0.6712, 0.4434], ["O", 0.6549, 0.8802, 0.5925], ["O", 0.7788, 0.04, 0.6945], ["O", 0.9697, 0.4367, 0.4129], ["O", 0.6221, 0.1123, 0.6431], ["O", 0.6595, 0.5724, 0.8025], ["O", 0.4124, 0.0037, 0.4923], ["O", 0.7884, 0.2707, 0.4946], ["O", 0.5985, 0.2401, 0.889], ["O", 0.2088, 0.3881, 0.8133], ["Nb", 0.6988, 0.2254, 0.8463], ["O", 0.035, 0.7443, 0.6063], ["Nb", 0.7573, 0.7464, 0.9505], ["O", 0.8798, 0.5384, 0.652], ["O", 0.7135, 0.7041, 0.4068], ["O", 0.295, 0.1687, 0.9118]]}, "structure_after_r2scan": {"lattice_angstrom": [[10.88, 0.0, 0.0], [0.0, 10.88, 0.0], [0.0, 0.0, 36.171]], "sites_fractional": [["Si", 0.9728, 0.9791, 0.3732], ["Si", 0.2708, 0.2726, 0.3729], ["Si", 0.0245, 0.516, 0.3768], ["Si", 0.2172, 0.7309, 0.3773], ["Si", 0.5168, 0.0335, 0.3753], ["Si", 0.7272, 0.2303, 0.3778], ["Si", 0.4708, 0.4775, 0.3753], ["Si", 0.7754, 0.7743, 0.3715], ["Si", 0.1266, 0.3786, 0.3375], ["Si", 0.3762, 0.1302, 0.3365], ["Si", 0.1206, 0.8741, 0.3383], ["Si", 0.3688, 0.6284, 0.3406], ["Si", 0.6242, 0.3771, 0.3406], ["Si", 0.8694, 0.1278, 0.3388], ["Si", 0.6214, 0.8806, 0.3398], ["Si", 0.8799, 0.6228, 0.3388], ["Si", 0.9992, 0.2505, 0.3014], ["Si", 0.2497, 0.999, 0.3012], ["Si", 0.0003, 0.7482, 0.2999], ["Si", 0.2511, 0.503, 0.3003], ["Si", 0.5036, 0.2535, 0.3001], ["Si", 0.7473, 0.0013, 0.3005], ["Si", 0.4984, 0.7508, 0.3023], ["Si", 0.7504, 0.4998, 0.3018], ["Si", 0.125, 0.125, 0.2632], ["Si", 0.375, 0.375, 0.2632], ["Si", 0.125, 0.625, 0.2632], ["Si", 0.375, 0.875, 0.2632], ["Si", 0.625, 0.125, 0.2632], ["Si", 0.875, 0.375, 0.2632], ["Si", 0.625, 0.625, 0.2632], ["Si", 0.875, 0.875, 0.2632], ["Si", 0.0, 0.0, 0.2256], ["Si", 0.25, 0.25, 0.2256], ["Si", 0.0, 0.5, 0.2256], ["Si", 0.25, 0.75, 0.2256], ["Si", 0.5, 0.0, 0.2256], ["Si", 0.75, 0.25, 0.2256], ["Si", 0.5, 0.5, 0.2256], ["Si", 0.75, 0.75, 0.2256], ["Si", 0.125, 0.375, 0.188], ["Si", 0.375, 0.125, 0.188], ["Si", 0.125, 0.875, 0.188], ["Si", 0.375, 0.625, 0.188], ["Si", 0.625, 0.375, 0.188], ["Si", 0.875, 0.125, 0.188], ["Si", 0.625, 0.875, 0.188], ["Si", 0.875, 0.625, 0.188], ["Si", 0.0, 0.25, 0.1504], ["Si", 0.25, 0.0, 0.1504], ["Si", 0.0, 0.75, 0.1504], ["Si", 0.25, 0.5, 0.1504], ["Si", 0.5, 0.25, 0.1504], ["Si", 0.75, 0.0, 0.1504], ["Si", 0.5, 0.75, 0.1504], ["Si", 0.75, 0.5, 0.1504], ["Si", 0.125, 0.125, 0.1128], ["Si", 0.375, 0.375, 0.1128], ["Si", 0.125, 0.625, 0.1128], ["Si", 0.375, 0.875, 0.1128], ["Si", 0.625, 0.125, 0.1128], ["Si", 0.875, 0.375, 0.1128], ["Si", 0.625, 0.625, 0.1128], ["Si", 0.875, 0.875, 0.1128], ["Si", 0.9995, 0.0011, 0.0739], ["Si", 0.2521, 0.2478, 0.0741], ["Si", 0.0063, 0.4948, 0.0775], ["Si", 0.252, 0.7481, 0.0754], ["Si", 0.4955, 0.0028, 0.0763], ["Si", 0.7532, 0.2468, 0.0732], ["Si", 0.5028, 0.4973, 0.0734], ["Si", 0.7493, 0.7492, 0.0762], ["Si", 0.1317, 0.3784, 0.0373], ["Si", 0.3708, 0.1191, 0.0351], ["Si", 0.1203, 0.8678, 0.0381], ["Si", 0.3811, 0.6287, 0.0365], ["Si", 0.6281, 0.372, 0.0344], ["Si", 0.8784, 0.1213, 0.0328], ["Si", 0.6238, 0.8798, 0.0412], ["Si", 0.8756, 0.6154, 0.0431], ["Si", 0.9906, 0.2759, 0.9996], ["Si", 0.2666, 0.962, 0.0003], ["Si", 0.0061, 0.7212, 0.0041], ["Si", 0.2284, 0.533, 0.0011], ["Si", 0.5227, 0.2192, 0.9998], ["Si", 0.7235, 0.0093, 0.9991], ["Si", 0.4914, 0.7762, 0.0012], ["Si", 0.7844, 0.4793, 0.0012], ["O", 0.3798, 0.87, 0.988], ["O", 0.168, 0.5637, 0.8749], ["O", 0.7651, 0.7126, 0.5512], ["O", 0.1351, 0.7586, 0.7853], ["O", 0.2623, 0.698, 0.5571], ["O", 0.2636, 0.8074, 0.414], ["O", 0.2376, 0.9499, 0.7625], ["Nb", 0.8346, 0.6117, 0.5114], ["Nb", 0.3046, 0.5482, 0.909], ["O", 0.4712, 0.4641, 0.5965], ["Nb", 0.4686, 0.719, 0.6961], ["O", 0.7607, 0.7282, 0.9055], ["Nb", 0.3473, 0.9126, 0.4483], ["O", 0.4393, 0.2575, 0.8492], ["O", 0.4525, 0.0446, 0.5793], ["O", 0.7425, 0.6799, 0.4757], ["Nb", 0.7154, 0.3095, 0.5394], ["O", 0.8008, 0.3238, 0.5865], ["O", 0.749, 0.5662, 0.9671], ["O", 0.524, 0.8449, 0.6725], ["Si", 0.5565, 0.5354, 0.6265], ["Nb", 0.1636, 0.8176, 0.7395], ["Nb", 0.0965, 0.6808, 0.5618], ["Si", 0.644, 0.7477, 0.5739], ["O", 0.3072, 0.7545, 0.7148], ["O", 0.3136, 0.2289, 0.5368], ["O", 0.8539, 0.6173, 0.7732], ["O", 0.3717, 0.3725, 0.3885], ["O", 0.0286, 0.9256, 0.7217], ["O", 0.4084, 0.6551, 0.8808], ["O", 0.5156, 0.6004, 0.4885], ["O", 0.3574, 0.219, 0.7713], ["O", 0.0386, 0.989, 0.816], ["O", 0.1209, 0.6231, 0.3913], ["Nb", 0.2998, 0.2401, 0.8207], ["O", 0.2105, 0.0288, 0.4563], ["Nb", 0.2369, 0.8804, 0.9165], ["O", 0.9282, 0.7572, 0.9679], ["Nb", 0.8759, 0.8971, 0.7], ["O", 0.0348, 0.2202, 0.4584], ["O", 0.8052, 0.264, 0.6703], ["O", 0.874, 0.8754, 0.3876], ["O", 0.5745, 0.6837, 0.7352], ["Nb", 0.1037, 0.4194, 0.8525], ["O", 0.6233, 0.1286, 0.3901], ["Nb", 0.5158, 0.156, 0.7549], ["Nb", 0.7063, 0.7, 0.7719], ["O", 0.7194, 0.3667, 0.8408], ["Nb", 0.0112, 0.6667, 0.6538], ["O", 0.5144, 0.999, 0.7572], ["O", 0.5237, 0.5368, 0.4141], ["O", 0.8844, 0.3746, 0.9873], ["O", 0.4584, 0.2654, 0.9612], ["Nb", 0.8023, 0.4615, 0.8013], ["O", 0.6262, 0.1185, 0.9874], ["Nb", 0.2097, 0.9112, 0.8167], ["O", 0.0691, 0.6991, 0.6993], ["O", 0.8248, 0.9111, 0.8616], ["O", 0.898, 0.8128, 0.6562], ["O", 0.0662, 0.5133, 0.5706], ["O", 0.2423, 0.3707, 0.5949], ["O", 0.3964, 0.8915, 0.8978], ["O", 0.2795, 0.5009, 0.9596], ["O", 0.6288, 0.0324, 0.8434], ["Si", 0.6867, 0.8968, 0.8429], ["O", 0.6166, 0.6543, 0.6068], ["Nb", 0.1265, 0.2228, 0.913], ["O", 0.2593, 0.368, 0.8969], ["O", 0.0267, 0.043, 0.4106], ["O", 0.9084, 0.4806, 0.4813], ["Si", 0.4401, 0.7907, 0.8662], ["O", 0.7135, 0.8411, 0.8019], ["Nb", 0.9063, 0.3367, 0.4517], ["O", 0.2821, 0.0598, 0.826], ["O", 0.1398, 0.5516, 0.6374], ["O", 0.7436, 0.4804, 0.5336], ["Si", 0.1192, 0.4397, 0.6081], ["Nb", 0.6156, 0.0443, 0.5939], ["O", 0.4584, 0.4495, 0.9094], ["O", 0.3404, 0.4971, 0.5275], ["O", 0.6968, 0.1265, 0.5584], ["O", 0.5201, 0.7598, 0.5482], ["O", 0.7884, 0.7984, 0.7285], ["O", 0.9923, 0.6949, 0.5205], ["Nb", 0.4006, 0.6734, 0.5196], ["Si", 0.1218, 0.124, 0.4342], ["O", 0.2375, 0.7206, 0.9285], ["O", 0.6064, 0.2107, 0.7945], ["O", 0.7509, 0.9247, 0.9637], ["O", 0.5844, 0.8052, 0.8595], ["O", 0.1398, 0.2314, 0.8498], ["O", 0.3535, 0.8191, 0.83], ["Nb", 0.3782, 0.3759, 0.5595], ["O", 0.967, 0.4559, 0.8246], ["O", 0.7995, 0.3621, 0.7649], ["O", 0.322, 0.7707, 0.487], ["O", 0.0253, 0.084, 0.901], ["O", 0.1146, 0.6251, 0.9925], ["O", 0.7859, 0.2807, 0.4176], ["O", 0.0258, 0.355, 0.8967], ["O", 0.1994, 0.9797, 0.9593], ["O", 0.5042, 0.801, 0.4412], ["Nb", 0.9457, 0.0333, 0.8566], ["O", 0.0739, 0.2353, 0.963], ["O", 0.6698, 0.4469, 0.6379], ["O", 0.2128, 0.9728, 0.5451], ["O", 0.0092, 0.3543, 0.6236], ["O", 0.5705, 0.738, 0.9655], ["O", 0.8348, 0.1553, 0.8468], ["O", 0.4787, 0.5816, 0.662], ["O", 0.5975, 0.1995, 0.7079], ["Nb", 0.4309, 0.2812, 0.9098], ["O", 0.2081, 0.2102, 0.4092], ["Si", 0.7021, 0.1581, 0.6795], ["Nb", 0.3436, 0.056, 0.536], ["Nb", 0.8344, 0.3828, 0.6343], ["O", 0.1505, 0.8882, 0.8715], ["O", 0.544, 0.3177, 0.5405], ["O", 0.4323, 0.0024, 0.4122], ["Nb", 0.594, 0.6642, 0.4425], ["O", 0.6689, 0.8831, 0.5923], ["O", 0.7824, 0.042, 0.693], ["O", 0.9774, 0.4344, 0.4126], ["O", 0.6396, 0.124, 0.6392], ["O", 0.6492, 0.5699, 0.8], ["O", 0.4185, 0.9933, 0.4935], ["O", 0.7958, 0.275, 0.4953], ["O", 0.5938, 0.2208, 0.8964], ["O", 0.2352, 0.4015, 0.8157], ["Nb", 0.6534, 0.2096, 0.8472], ["O", 0.0464, 0.7522, 0.6049], ["Nb", 0.7516, 0.7417, 0.9521], ["O", 0.8908, 0.5449, 0.6518], ["O", 0.7133, 0.7025, 0.4061], ["O", 0.2919, 0.1576, 0.9121]]}, "definitions": "The barrier for holes is the channel's valence edge less the insulator's, and that for electrons is the insulator's conduction edge less the channel's. By our own rule, the glass's valence edge passes over one filled level for every 20 anions, which in oxides usually puts it 0.2 to 0.7 eV under the highest, and with nitrogen can put it further. Its conduction edge passes over up to as many empty levels that are spread over fewer than ten atoms.", "notes_on_the_results": {"why_null": "Most of this design's stacks have no gap, so charge can cross their interfaces and pin the line-up. The mean barriers are left null, as are those of each stack with no gap."}, "run_times": ["r²SCAN and HSE06 on the channel's crystal in our DFT code (8 atoms): 26 s on 16 vCPUs (Intel Xeon).", "melt, quench and vibrations of the glass with PET-MAD, 6 runs (102 atoms): 1,927 to 2,257 s each on 4 vCPUs (AMD EPYC).", "r²SCAN relaxation of the glass in our DFT code, 6 runs (102 atoms): 293 to 1,144 s each on 16 vCPUs (AMD EPYC, Intel Xeon).", "levels of the glass in our DFT code, once with HSE06 and twice with dielectric-dependent PBE0, 6 runs (102 atoms): 356 to 1,213 s each on 16 vCPUs (AMD EPYC, Intel Xeon).", "melt and quench of the insulator on the channel with PET-MAD, 10 runs (223 atoms): 582 to 1,445 s each on 16 vCPUs (AMD EPYC, Intel Xeon).", "r²SCAN relaxation of the stack in our DFT code, 10 runs (223 atoms): 152 to 342 s each on 16 vCPUs (AMD EPYC, Intel Xeon)."]}